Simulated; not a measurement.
{"formula": "NiP2O6", "space_group": "C2/c", "property": "phonon spectrum", "method": {"name": "harmonic phonons by finite displacements in r²SCAN+U", "program": "The DFT code for the forces and phonopy 4.13 for the interpolation, with our own scripts for the force constants and sums", "known_error": "In our tests of r²SCAN on magnetic insulators, mostly with a U, the highest optical frequency at Γ, without any longitudinal shift, was typically 1% from the measured one and at worst 35% (17 crystals), and the entropy, which lacks the spins' part, up to 22% too low (4)."}, "notes": ["The force constants are from frozen waves at 6 distinct wavevectors, on a superlattice that is at least 9 Å across.", "The LO–TO splitting is from Born charges and ε∞ found by perturbation theory with PBEsol+U, on the crystal as relaxed in PBEsol+U, with a U of 6.2 eV on Ni, so the longitudinal modes and the highest frequency are less sure than the rest.", "The optical frequencies at Γ are without the shift of the longitudinal modes.", "On a superlattice under 10 Å across the displacements may be off by 5% or more, since it has few of the long waves on which they rest.", "The sums over the modes are given whether or not the crystal survives to each temperature, and leave out anharmonicity, thermal expansion and the spins' part.", "An instability between the calculated wavevectors could be missed, as could a weak one to a uniform strain.", "The Debye temperature is that of a Debye spectrum with the same mean frequency, and can lie far from the usual one, which rests on the sound waves.", "The dispersion's lines are in the reciprocal axes of the conventional cell, and run from Γ up to the wave that doubles the primitive cell. A point with * is interpolated, which is least sure for the lowest branches, and can make a real mode imaginary. At ζ = 0 the longitudinal modes have their shift for that direction. On a superlattice under 10 Å across, a low mode with * can be off by half or more, as one was in our test of HfVGe.", "Wavevectors q are in the reciprocal axes of the conventional cell.", "The remaining notes are on the crystal's structure and ground state.", "A crystal with this formula and space group has been made, but this one began from another, predicted structure, and needn't have the same arrangement of atoms.", "In our tests on oxides of divalent Mn or Ni, the gap in r²SCAN with a U was mostly too narrow, by up to 1.8 eV.", "r²SCAN+U can choose the wrong magnetic order, or give one to a crystal that really has none."], "structure": {"cell": {"a": 9.63, "b": 8.739, "c": 4.994, "beta": 108.16}, "sites": [["Ni", "4e", 0, 0.1038, 0.25], ["P", "8f", 0.2114, 0.4086, 0.239], ["O", "8f", 0.1246, 0.0752, 0.6619], ["O", "8f", 0.1476, 0.2533, 0.1919], ["O", "8f", 0.1466, 0.495, 0.4566]], "relaxed_in": "r²SCAN+U (U = 2.4 eV on Ni)", "starting_structure": "a calculated one from the Alexandria database"}, "values": {"has_imaginary_modes": false, "highest_frequency_cm-1": 1360, "optical_frequencies_at_gamma_cm-1": [110, 114, 123, 143, 167, 170, 182, 194, 204, 221, 233, 253, 270, 284, 295, 310, 322, 346, 358, 365, 369, 379, 380, 390, 394, 457, 464, 477, 491, 510, 554, 562, 562, 573, 578, 688, 721, 774, 780, 888, 892, 1035, 1040, 1061, 1072, 1100, 1163, 1247, 1247, 1259, 1268], "highest_longitudinal_frequency_at_gamma_cm-1": 1344, "frequencies_at_zone_boundary_cm-1": {"q = (1, 0, 0)": [65, 71, 111, 117, 125, 138, 164, 175, 176, 194, 196, 219, 232, 234, 244, 256, 263, 288, 311, 318, 330, 363, 370, 374, 375, 390, 391, 402, 456, 460, 466, 488, 513, 556, 564, 566, 572, 591, 697, 730, 773, 782, 889, 891, 1039, 1044, 1059, 1085, 1100, 1167, 1232, 1242, 1269, 1360], "q = (1/2, 1/2, 0)": [76, 82, 97, 102, 110, 127, 139, 165, 180, 187, 192, 202, 232, 243, 251, 259, 282, 283, 310, 327, 344, 351, 368, 370, 376, 381, 390, 400, 457, 471, 477, 477, 544, 550, 559, 567, 575, 584, 697, 722, 776, 778, 888, 891, 1040, 1044, 1067, 1075, 1136, 1147, 1242, 1249, 1270, 1344], "q = (1/2, 1/2, 1/2)": [83, 114, 117, 139, 147, 149, 172, 177, 208, 217, 218, 242, 245, 248, 258, 274, 278, 287, 306, 311, 332, 334, 351, 358, 365, 373, 434, 437, 440, 445, 489, 496, 505, 515, 589, 592, 597, 606, 707, 712, 735, 738, 997, 1000, 1013, 1030, 1083, 1084, 1111, 1112, 1246, 1252, 1264, 1285], "q = (0, 0, 1/2)": [107, 107, 122, 122, 138, 138, 164, 164, 187, 187, 247, 247, 251, 251, 276, 276, 282, 282, 315, 315, 323, 323, 347, 347, 380, 380, 436, 436, 442, 442, 483, 483, 517, 517, 588, 588, 609, 609, 713, 713, 731, 731, 993, 993, 1036, 1036, 1096, 1096, 1110, 1110, 1249, 1249, 1261, 1261], "q = (1, 0, 1/2)": [123, 123, 127, 127, 160, 160, 191, 191, 206, 206, 222, 222, 247, 247, 265, 265, 275, 275, 317, 317, 327, 327, 346, 346, 371, 371, 433, 433, 448, 448, 485, 485, 522, 522, 588, 588, 601, 601, 701, 701, 744, 744, 1000, 1000, 1010, 1010, 1090, 1090, 1106, 1106, 1237, 1237, 1293, 1293]}, "dispersion_cm-1": {"(ζ, 0, 0)": {"ζ = 0": [0, 0, 0, 110, 115, 123, 143, 167, 170, 182, 194, 204, 221, 235, 253, 270, 295, 310, 322, 324, 346, 358, 365, 369, 380, 384, 389, 397, 457, 464, 477, 491, 510, 555, 561, 562, 573, 578, 702, 721, 774, 780, 888, 892, 1035, 1040, 1061, 1072, 1147, 1163, 1247, 1247, 1259, 1328], "ζ = 1/2*": [62, 63, 98, 109, 113, 128, 145, 160, 175, 189, 190, 212, 220, 235, 248, 266, 277, 308, 312, 321, 338, 362, 368, 375, 377, 384, 390, 401, 452, 460, 477, 490, 513, 555, 563, 565, 575, 581, 704, 721, 773, 781, 889, 892, 1037, 1043, 1060, 1078, 1131, 1159, 1239, 1245, 1267, 1346], "ζ = 1": [65, 71, 111, 117, 125, 138, 164, 175, 176, 194, 196, 219, 232, 234, 244, 256, 263, 288, 311, 318, 330, 363, 370, 374, 375, 390, 391, 402, 456, 460, 466, 488, 513, 556, 564, 566, 572, 591, 697, 730, 773, 782, 889, 891, 1039, 1044, 1059, 1085, 1100, 1167, 1232, 1242, 1269, 1360]}, "(0, ζ, 0)": {"ζ = 0": [0, 0, 0, 110, 114, 123, 152, 167, 170, 182, 194, 204, 221, 233, 259, 270, 284, 295, 310, 323, 356, 358, 365, 369, 379, 381, 389, 394, 457, 464, 479, 491, 546, 554, 561, 562, 573, 592, 688, 721, 774, 780, 888, 892, 1040, 1046, 1072, 1086, 1099, 1163, 1247, 1247, 1268, 1344], "ζ = 1/2*": [60, 84, 106, 108, 114, 128, 142, 168, 169, 190, 192, 207, 223, 225, 268, 273, 276, 277, 312, 323, 346, 353, 363, 371, 375, 384, 393, 398, 460, 469, 474, 478, 540, 549, 560, 567, 573, 592, 693, 727, 776, 778, 888, 891, 1040, 1045, 1067, 1086, 1100, 1166, 1241, 1256, 1258, 1351], "ζ = 1": [65, 71, 111, 117, 125, 138, 164, 175, 176, 194, 196, 219, 232, 234, 244, 256, 263, 288, 311, 318, 330, 363, 370, 374, 375, 390, 391, 402, 456, 460, 466, 488, 513, 556, 564, 566, 572, 591, 697, 730, 773, 782, 889, 891, 1039, 1044, 1059, 1085, 1100, 1167, 1232, 1242, 1269, 1360]}, "(0, 0, ζ)": {"ζ = 0": [0, 0, 0, 110, 117, 123, 143, 167, 170, 182, 195, 204, 221, 236, 253, 270, 287, 295, 310, 322, 346, 358, 365, 369, 379, 380, 389, 396, 457, 477, 491, 510, 546, 561, 562, 573, 574, 578, 688, 721, 774, 780, 892, 1021, 1035, 1040, 1061, 1072, 1127, 1163, 1247, 1247, 1259, 1273], "ζ = 1/4*": [61, 69, 103, 127, 133, 159, 160, 169, 185, 198, 205, 208, 223, 261, 265, 266, 281, 288, 290, 302, 336, 355, 359, 366, 372, 379, 410, 416, 444, 474, 485, 513, 528, 532, 570, 582, 585, 602, 686, 718, 756, 767, 928, 1025, 1026, 1050, 1070, 1077, 1120, 1145, 1247, 1250, 1256, 1270], "ζ = 1/2": [107, 107, 122, 122, 138, 138, 164, 164, 187, 187, 247, 247, 251, 251, 276, 276, 282, 282, 315, 315, 323, 323, 347, 347, 380, 380, 436, 436, 442, 442, 483, 483, 517, 517, 588, 588, 609, 609, 713, 713, 731, 731, 993, 993, 1036, 1036, 1096, 1096, 1110, 1110, 1249, 1249, 1261, 1261]}}, "density_of_states": {"bin_width_cm-1": 100, "percent_of_modes": [3, 16, 16, 14, 10, 11, 2, 6, 1, 3, 8, 3, 6, 1]}, "mean_frequency_cm-1": 531, "mean_frequency_by_element_cm-1": {"Ni": 223, "P": 641, "O": 545}, "debye_temperature_of_the_mean_frequency_K": 1018, "widest_gap_cm-1": 106, "branch_groups": [{"branches": 38, "range_cm-1": [0, 613], "kinetic_energy_percent": {"O": 67, "P": 17, "Ni": 16}}, {"branches": 4, "range_cm-1": [680, 782], "kinetic_energy_percent": {"P": 54, "O": 46}}, {"branches": 8, "range_cm-1": [888, 1167], "kinetic_energy_percent": {"O": 79, "P": 21}}, {"branches": 4, "range_cm-1": [1232, 1360], "kinetic_energy_percent": {"O": 58, "P": 41}}], "zero_point_energy_meV_per_atom": 98.7, "vibrational_free_energy_meV_per_atom": {"50 K": 99, "100 K": 98, "200 K": 92, "298 K": 80, "600 K": 13, "1000 K": -126}, "vibrational_entropy_J_per_K_mol_atoms": {"50 K": 0.7, "100 K": 3.0, "200 K": 9.0, "298 K": 14.4, "600 K": 27.4, "1000 K": 38.8}, "isochoric_heat_capacity_J_per_K_mol_atoms": {"50 K": 1.7, "100 K": 5.6, "200 K": 11.8, "298 K": 15.6, "600 K": 21.1, "1000 K": 23.3}, "isochoric_specific_heat_at_298_K_J_per_g_K": 0.647, "mean_on_site_force_constant_N_per_m": {"Ni": 204, "P": 1015, "O": 398}, "rms_displacement_along_one_axis_at_298_K_Å": {"Ni": 0.07, "P": 0.065, "O": 0.088}, "rms_displacement_along_one_axis_at_0_K_Å": {"Ni": 0.039, "P": 0.039, "O": 0.056}, "rms_displacement_by_axis_at_298_K_Å": {"Ni": {"a": 0.067, "b": 0.072, "c": 0.071}, "P": {"a": 0.064, "b": 0.071, "c": 0.06}, "O": {"a": 0.082, "b": 0.096, "c": 0.085}}}, "ground_state": {"method": "r²SCAN+U", "program": "dft", "energy_above_hull_meV_per_atom": 0, "magnetic_order": "antiferromagnetic"}, "notes_on_the_results": {"notes": ["The zone's boundary is listed only where a wave doubles the cell. The softest mode there has 68% of its kinetic energy on O and 31% on P. O moves furthest.", "The forces are those of its calculated antiferromagnetic order at 0 K."]}, "run_times": {"this_property": ["r²SCAN+U single point, 125 runs (spin-polarised): from 11 s (36 atoms, 32 k-points) to 65 s (72 atoms, 16 k-points) on 16 vCPUs, summing to 67 min.", "PBEsol+U single point (36 atoms, 24 k-points, spin-polarised): 18 s on 4 vCPUs (AMD EPYC).", "PBEsol+U single point (36 atoms, 108 k-points, spin-polarised): 19 s on 16 vCPUs (AMD EPYC).", "PBEsol+U relaxation (36 atoms, 24 k-points, spin-polarised, 8 steps): 16 s on 16 vCPUs (AMD EPYC).", "PBEsol+U single point with band energies, 2 runs (36 atoms, 108 k-points, spin-polarised): 21 s (bands at 16 k-points) and 38 s (bands at 68 k-points) on 16 vCPUs (AMD EPYC).", "PBEsol+U DFPT permittivity and Born charges with their ground state (36 atoms, 24 k-points, further k-points of its own for the field's response, spin-polarised): 59 s on 16 vCPUs (AMD EPYC).", "phonopy, phonon spectrum and thermal properties from given force constants (18 atoms): 15 s on 4 vCPUs (Intel Xeon).", "phonopy, phonon density of states from given force constants (18 atoms): 7 s on 4 vCPUs (Intel Xeon).", "phonopy, phonon dispersion from given force constants (18 atoms): 1 s on 4 vCPUs (Intel Xeon).", "Together these used 19 vCPU-hours."]}}